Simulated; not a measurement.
{"formula": "Eu2Rh5B4", "space_group": "Fmmm", "property": "surface energy and work function", "of": {"face": "(0 1 0)", "termination": "half a plane of Eu2Rh, with 2 B at 1.61 Å beneath it as cut"}, "method": {"name": "r²SCAN on a slab", "program": "dft", "known_error": "In our r²SCAN tests on four faces of Fe and Ni, work functions were 0.25 to 1.0 eV too low, and Fe's mean surface energy matched measurement; other magnets' are untested."}, "notes": ["The slab was started in the crystal's magnetic order, and no other was tried at the face.", "The surface stress is rough: in our test on one face of a metal, it went from 0.8 to 1.9 N/m with the mesh and the thickness.", "The moments are sizes, for each element's outermost atoms, however deep those lie. Each is within a sphere whose radius is about 0.4 of its atom's shortest bond, so a change in that bond at the face changes the value by that alone.", "The cut leaves half of one plane on each side, and a face that ends in a whole plane can have very different values.", "The cut breaks 25.9 Eu–Rh (3.08 to 3.26 Å), 19.4 Eu–B (3.02 to 3.19 Å), 6.5 Eu–Eu (3.66 Å), 6.5 Rh–B (2.17 Å) and 6.5 Rh–Rh (2.84 Å) bonds per nm², besides 6.5 Eu–B (3.36 Å) contacts, for the two new faces together.", "The slab is bare and stoichiometric. A learned potential (PET-OMat) chose its cut and starting positions, from which r²SCAN relaxed it. A reconstruction may have been missed, and no other thickness was tried.", "The remaining notes are on the crystal's structure and ground state.", "r²SCAN puts Eu's filled 4f levels too high, which narrows the gap of a compound of divalent Eu or closes it, and its volume can be 5% too small. It also binds trivalent Eu too weakly, by about 0.6 eV for each Eu atom beyond its usual error, in our test against measurement.", "r²SCAN can choose the wrong magnetic order in a metal."], "values": {"surface_energy_J_per_m2": 1.61, "work_function_eV": 2.84, "tensile_surface_stress_averaged_over_directions_N_per_m": 0.8, "outer_atoms_move_out_from_slab_middle_A": {"Eu": -0.04, "Rh": -0.1}, "moment_within_spheres_of_topmost_atoms_μB": {"Eu": 6.88}, "their_moment_within_spheres_in_the_crystal_μB": {"Eu": 6.69}}, "structure": {"cell": {"a": 5.496, "b": 9.929, "c": 11.241}, "sites": [["Eu", "8i", 0, 0, 0.3575], ["Rh", "4a", 0, 0, 0], ["Rh", "8e", 0.25, 0.25, 0], ["Rh", "8f", 0.25, 0.25, 0.25], ["B", "16m", 0, 0.1618, 0.1296]], "relaxed_in": "r²SCAN", "starting_structure": "a measured one from the Crystallography Open Database", "slab": {"atoms": 66, "thickness_A": 14.9, "surface_cell": {"a": 5.5, "b": 11.24, "gamma": 90.0}}}, "ground_state": {"method": "r²SCAN", "program": "dft", "energy_above_hull_meV_per_atom": 0, "magnetic_order": "ferromagnetic"}, "notes_on_the_results": {"notes": ["Another cut of this face gives 1.71 J/m², as the mean of its two sides."]}, "run_times": {"this_property": ["The learned potential PET-OMat, first guess at the structure, which DFT may not use (11 atoms): 6 s on 4 vCPUs (Intel Xeon).", "The learned potential PET-OMat, screening and relaxations of candidate slabs, 3 runs (at most 96 atoms): from 40 s (1 face) to 2.7 min (13 faces) on 16 vCPUs, summing to 5.3 min.", "r²SCAN relaxation in a fixed cell, 6 runs (spin-polarised, cell with vacuum, 5 steps): from 46 s (22 atoms, 49 k-points) to 5.4 min (66 atoms, 24 k-points) on 16 vCPUs (AMD EPYC), summing to 17 min.", "r²SCAN single point, 11 runs (spin-polarised): from 43 s (11 atoms, 1,200 k-points) to 5.8 min (66 atoms, 45 k-points, cell with vacuum) on 16 vCPUs (AMD EPYC), summing to 26 min.", "Together these used 13 vCPU-hours.", "These runs were for 6 cuts of its faces together."]}}